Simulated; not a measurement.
{"formula": "LaHfRh2", "space_group": "P4/mmm", "property": "Bader charges", "method": {"name": "r²SCAN, with Bader's analysis of the density", "program": "our DFT code", "known_error": "In our tests on over 100 crystals, our DFT code's and VASP's mean charges of an element differed by 0.01 e in the median, and by about 0.3 e at most, in perchlorates, where our DFT code's match a calculation with all the electrons."}, "notes": ["A Bader charge is not an oxidation state: in a salt it's usually smaller, and in an alloy it also counts how the atoms share the space.", "Our own script averages the atoms' charges, and gives any maximum of the density on a bond between two like atoms of a non-metal or metalloid to those atoms.", "Electrons between the atoms, as in an electride, count as an atom's unless the density has a maximum there.", "The values leave out spin–orbit coupling."], "caution": "The crystal's structure or ground state is in some doubt; see the notes after the results.", "values": {"mean_charges_e": {"La": 1.2, "Hf": 1.67, "Rh": -1.43}, "mean_basin_volumes_Å3": {"La": 21.1, "Hf": 13.1, "Rh": 22.6}}, "structure": {"cell": {"a": 3.28, "c": 7.366}, "sites": [["La", "1a", 0, 0, 0], ["Hf", "1b", 0, 0, 0.5], ["Rh", "2h", 0.5, 0.5, 0.2967]], "relaxed_in": "r²SCAN", "starting_structure": "a calculated one from the Alexandria database"}, "ground_state": {"method": "r²SCAN", "program": "our DFT code", "energy_above_hull_meV_per_atom": 92, "magnetic_order": "none"}, "notes_on_the_results": {"notes": ["The remaining notes are on the crystal's structure and ground state.", "Another structure of this formula, one built by analogy with a form of HfZrRh₂, in space group Cmcm, lies 41 meV per atom below the crystal."]}, "run_times": {"this_property": ["Our DFT code, r²SCAN single point with Bader charges (4 atoms, 2,700 k-points): 27 s on 4 vCPUs (Intel Xeon)."]}}